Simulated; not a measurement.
{"formula": "Nd3InC", "space_group": "Pm-3m", "property": "optical response and colour of a metal", "method": {"name": "r²SCAN", "program": "our DFT code", "known_error": "In our tests on 21 metals, its reflectance near 633 nm missed the measured one by 4 percentage points in the median, but by 19 to 28 in copper, TiN and AuAl₂, and in an earlier test by 38 in VN."}, "notes": ["The spectrum is that of independent particles, without local fields or spin–orbit coupling. The free electrons' damping isn't calculated, but taken as 0.1 eV. The transitions between bands are smeared by 0.1 eV, and their lifetimes, which would smooth peaks and dips, are left out.", "A reflectance is a flat surface's at normal incidence, and the colour is that of its mirror reflection in daylight. They and ε are means over polarisations. The film is free-standing and has that mean ε, and the sunlight is AM1.5G. The sphere is far smaller than the wavelength, and a value for a range is a mean over photon energy.", "The 4f electrons of Nd are held in the core, so every transition from or to them is missing.", "The lowest plasmon is taken as the first energy at which ε₁ rises through zero with an ε₂ under 2, or under 5 if that zero is sharp. The strongest peak of energy loss can lie far higher.", "The remaining notes are on the crystal's structure and ground state.", "Nd is calculated as trivalent, with its 4f electrons held in the core, so their moment and levels are left out. Its PAW file is pslibrary's, regenerated with an added f projector that was set by agreement with VASP."], "caution": "The crystal's structure or ground state is in some doubt; see the notes after the results.", "values": {"unscreened_plasma_energy_of_free_electrons_eV": 1.6, "lowest_plasmon_eV": 7.27, "interband_onset_eV": null, "reflectance_percent": {"450 nm": 54, "550 nm": 49, "633 nm": 49, "650 nm": 49}, "permittivity_at_633_nm": {"ε1": 8.3, "ε2": 20}, "interband_ε2": {"0.5 eV": 33, "0.75 eV": 29, "1 eV": 19, "1.25 eV": 15, "1.5 eV": 15, "2 eV": 20, "3 eV": 12, "5 eV": 5.4}, "colour_CIELAB": {"L*": 76, "a*": 0, "b*": -4, "C*": 4}, "sunlight_absorbed_by_an_opaque_piece_percent": 52, "daylight_through_a_10_nm_film_percent": 23, "absorption_of_a_small_sphere_in_water_um2_per_um3": {"400 to 700 nm": 15, "700 to 1350 nm": 5.2}, "mean_interband_ε2_from_800_to_2500_nm": 22}, "structure": {"cell": {"a": 5.132}, "sites": [["Nd", "3c", 0, 0.5, 0.5], ["In", "1a", 0, 0, 0], ["C", "1b", 0.5, 0.5, 0.5]], "relaxed_in": "r²SCAN", "starting_structure": "a measured one from the Crystallography Open Database"}, "ground_state": {"method": "r²SCAN", "program": "our DFT code", "energy_above_hull_meV_per_atom": 0, "magnetic_order_without_4f_moments": "none"}, "notes_on_the_results": {"notes": ["The mean ε₁ first rises through zero at 0.27 eV, but with an ε₂ of 49 that is too damped to count as a plasmon. The lowest zero that is sharp, or has little loss, is the plasmon at 7.27 eV.", "Up to 8 eV, the mean ε₂ of the transitions between bands has local peaks of 20 at 2.4 eV, 12 at 3.8 eV and 5.2 at 7.6 eV. It is already over 1 at 0.3 eV, the lowest energy that is looked at, so no onset is given. A clear window, in which it stays under 1 just above the plasmon, is looked for only where the plasmon lies under 5 eV.", "Between 0.5 and 5 eV, a small sphere of it in water absorbs with its most prominent peak at 3.20 eV, where its cross-section for each volume is 43 μm² per μm³ and ε is −1.8 + 7.6i. By 5 eV that cross-section has risen further, to 98. The sphere's plasmon needs ε₁ near −3.5 and a small ε₂.", "The remaining notes are on the crystal's structure and ground state.", "Learned potentials relaxed some other structures of this formula and put them higher, and DFT didn't calculate them, so one may still be lower."]}, "run_times": {"this_property": ["Our DFT code, r²SCAN single point with independent-particle optics (5 atoms, 500 k-points, 53 empty bands): 64 s on 4 vCPUs (AMD EPYC)."]}}